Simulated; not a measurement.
{"series": "XPS lines: F in place of O, in a stack of orthorhombic Hf₀.₅Zr₀.₅O₂ between TiN(111) electrodes, by its depth", "what_changes": "its depth. The atom with the hole differs too, as each member says", "about": "These values are gathered from the members' own records, and the series may have further members that aren't given here. A pair of members is compared in the methods that have both. The methods disagree on it if two put it in opposite orders, each by more than any stated margin, and it's otherwise too close to tell if one is within that margin. Signs are counted likewise. A percentage is null where the mean size is within the margin. Agreement between methods doesn't show that they're right.", "quantities": [{"quantity": "the added atom's F 1s binding energy from the Fermi level, in eV", "methods_and_checks": ["XPS binding energies by ΔSCF in VASP 6.6.1, with plane waves to 420 eV and PAW potentials, in the meta-GGA r²SCAN, the meta-GGA LAK and the GGA PBEsol, each self-consistent. A binding energy is the total energy with one core electron taken from one atom, less the ground state's, with the atoms held. The valence electrons relax about the hole. The hole is spherical and has no spin, and the other core electrons are frozen, so there are no multiplets, spin–orbit splittings, satellites or widths. The structures were relaxed beforehand in our DFT code's r²SCAN. The runs have the one k-point (¼, ¼, 0), 0.2 eV of Gaussian smearing and no spin. The electron goes to the Fermi level, so the cell stays neutral. The hole's periodic images are removed by this study's own model of a Gaussian charge between grounded plates, with the oxide's calculated optical permittivity. The metal's electrons screen the hole, partly on its own atom, whose gain is counted in the bands within about 1 eV of the Fermi level. Holes are made only in the metal and within about 5.5 Å of it, since in so small a cell a further one and its images can pull the oxide's conduction band down to the Fermi level. The defect has the lowest form that a search found near its site, from starts that were built by rule or proposed by learned potentials. It's named as it was built, and its bonds show what it became. Only a few of the added and near atoms have a hole. Most near ones were picked for a bond to an added atom or for the largest change of their potential in our DFT code, so they aren't typical. The Fermi level sets its charge. Its own images are removed by that model too, with the static permittivity and a charge that is fitted to the far atoms' levels. Each binding energy is calculated as a difference from the same line in a gas, and put on an absolute scale by the measured F 1s at 694.23 eV in HF (as given in Huang, J. Chem. Theory Comput., 20, 7990, 2024). A shift uses no measured value. Against measurements, this study's HSE06 values (r²SCAN's at metals) were off on average by 0.32 eV (28.4%) in 55 shifts of atoms at interfaces or defects (with the right sign in 50 of the 51 of 0.3 eV or more), 0.33 eV (12.1%) in 16 shifts between layers (with the right sign in 16 of the 16 of 0.3 eV or more) and 0.42 eV (42% of a typical shift of 1 eV) in 38 lines counted from another element's or from a metal's Fermi level. Our marks are 25% with nine right signs in ten for each of the first two groups, and 0.5 eV for the third. By those, the first misses. Without GeO₂'s values, whose miss led us to change Ge's PAW file, the first group was 0.29 eV (26.6%) off, and the first misses. 49 more measured values have no calculated one. A measured peak's assignment to a bonding is itself often inferred, and some were measured on another shell, as Ga's and Ge's 3d. As a test of the frozen core, HSE06's shifts between gas molecules were set against all-electron ΔSCF in PySCF: F 1s was, on average over 9 shifts, 0.05 eV (3%) off, mostly too large. Each value is one atom's, in one small model, and atoms of one bonding differ by a few tenths of an eV in a glass. The core is frozen but for the hole."], "members": [{"member": "F in place of O (built at O142), 1.1 Å outside the electrode's outer plane at interface 1: F357, added, with bonds to three Ti and one Zr", "note": "With the defect, N109 lies 3.0 Å from its own site in the clean stack; 7 bonds beyond the defect's own atoms have formed or broken, so the changes include a rearrangement of the stack.", "r²SCAN": 687.03, "LAK": 687.18, "PBEsol": 686.8}, {"member": "F in place of O (built at O355), 1.4 Å outside the electrode's outer plane at interface 2: F357, added, with bonds to two Hf and two Ti", "note": "With the defect, F357 lies 2.9 Å from the site of O355, on which it was put.", "r²SCAN": 686.27, "LAK": 686.37, "PBEsol": 686.13}], "agreement": {"margin": 0.1, "all methods": {"on_each_member's_sign": {"agree": 2, "disagree": 0}, "on_each_pair's_order": {"agree": 1, "disagree": 0}}, "LAK against r²SCAN": {"on_each_member's_sign": {"agree": 2, "disagree": 0}, "on_each_pair's_order": {"agree": 1, "disagree": 0}, "mean_difference": 0.125, "mean_absolute_difference_as_percent_of_the_mean_size": 0.0, "mean_absolute_difference_in_changes_between_members_as_percent_of_their_mean_size": 6.6}, "PBEsol against r²SCAN": {"on_each_member's_sign": {"agree": 2, "disagree": 0}, "on_each_pair's_order": {"agree": 1, "disagree": 0}, "mean_difference": -0.185, "mean_absolute_difference_as_percent_of_the_mean_size": 0.0, "mean_absolute_difference_in_changes_between_members_as_percent_of_their_mean_size": 11.8}}}, {"quantity": "the change that the defect makes in an atom's Ti 2p binding energy, in eV", "methods_and_checks": ["XPS binding energies by ΔSCF in VASP 6.6.1, with plane waves to 420 eV and PAW potentials, in the meta-GGA r²SCAN, the meta-GGA LAK and the GGA PBEsol, each self-consistent. A binding energy is the total energy with one core electron taken from one atom, less the ground state's, with the atoms held. The valence electrons relax about the hole. The hole is spherical and has no spin, and the other core electrons are frozen, so there are no multiplets, spin–orbit splittings, satellites or widths. The structures were relaxed beforehand in our DFT code's r²SCAN. The runs have the one k-point (¼, ¼, 0), 0.2 eV of Gaussian smearing and no spin. The electron goes to the Fermi level, so the cell stays neutral. The hole's periodic images are removed by this study's own model of a Gaussian charge between grounded plates, with the oxide's calculated optical permittivity. The metal's electrons screen the hole, partly on its own atom, whose gain is counted in the bands within about 1 eV of the Fermi level. Holes are made only in the metal and within about 5.5 Å of it, since in so small a cell a further one and its images can pull the oxide's conduction band down to the Fermi level. The defect has the lowest form that a search found near its site, from starts that were built by rule or proposed by learned potentials. It's named as it was built, and its bonds show what it became. Only a few of the added and near atoms have a hole. Most near ones were picked for a bond to an added atom or for the largest change of their potential in our DFT code, so they aren't typical. The Fermi level sets its charge. Its own images are removed by that model too, with the static permittivity and a charge that is fitted to the far atoms' levels. Each binding energy is calculated as a difference from the same line in a gas, and put on an absolute scale by the measured Ti 2p₃/₂ at 465.4 eV in TiCl₄ (as given in Kahk, Faraday Discuss., 236, 364, 2022). A shift uses no measured value. Against measurements, this study's HSE06 values (r²SCAN's at metals) were off on average by 0.32 eV (28.4%) in 55 shifts of atoms at interfaces or defects (with the right sign in 50 of the 51 of 0.3 eV or more), 0.33 eV (12.1%) in 16 shifts between layers (with the right sign in 16 of the 16 of 0.3 eV or more) and 0.42 eV (42% of a typical shift of 1 eV) in 38 lines counted from another element's or from a metal's Fermi level. Our marks are 25% with nine right signs in ten for each of the first two groups, and 0.5 eV for the third. By those, the first misses. Without GeO₂'s values, whose miss led us to change Ge's PAW file, the first group was 0.29 eV (26.6%) off, and the first misses. 49 more measured values have no calculated one. A measured peak's assignment to a bonding is itself often inferred, and some were measured on another shell, as Ga's and Ge's 3d. As a test of the frozen core, HSE06's shifts between gas molecules were set against all-electron ΔSCF in PySCF: Ti 2p was, in one shift, 0.29 eV (7%) too large. Each value is one atom's, in one small model, and atoms of one bonding differ by a few tenths of an eV in a glass. The core is frozen but for the hole."], "members": [{"member": "F in place of O (built at O142), 1.1 Å outside the electrode's outer plane at interface 1: Ti130, bonded to the added F, with bonds to two N, two O and one F", "note": "With the defect, N109 lies 3.0 Å from its own site in the clean stack; 7 bonds beyond the defect's own atoms have formed or broken, so the changes include a rearrangement of the stack.", "r²SCAN": -0.39, "LAK": -0.38, "PBEsol": -0.39}, {"member": "F in place of O (built at O355), 1.4 Å outside the electrode's outer plane at interface 2: Ti20, 4.1 Å from the defect's centre, with bonds to three N and one O", "note": "With the defect, F357 lies 2.9 Å from the site of O355, on which it was put.", "r²SCAN": -0.18, "LAK": -0.16, "PBEsol": -0.2}], "agreement": {"margin": 0.1, "all methods": {"on_each_member's_sign": {"agree": 2, "disagree": 0}, "on_each_pair's_order": {"agree": 1, "disagree": 0}}, "LAK against r²SCAN": {"on_each_member's_sign": {"agree": 2, "disagree": 0}, "on_each_pair's_order": {"agree": 1, "disagree": 0}, "mean_difference": 0.015, "mean_absolute_difference_as_percent_of_the_mean_size": 5.3, "mean_absolute_difference_in_changes_between_members_as_percent_of_their_mean_size": 4.8}, "PBEsol against r²SCAN": {"on_each_member's_sign": {"agree": 2, "disagree": 0}, "on_each_pair's_order": {"agree": 1, "disagree": 0}, "mean_difference": -0.01, "mean_absolute_difference_as_percent_of_the_mean_size": 3.5, "mean_absolute_difference_in_changes_between_members_as_percent_of_their_mean_size": 9.5}}}]}